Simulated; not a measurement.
{"formula": "CsNI", "space_group": "C2/m", "property": "relaxed structure and formation energy", "method": {"name": "r²SCAN+rVV10", "program": "dft"}, "notes": ["The values with spin–orbit coupling rest on a further run, with no atom moved. All the others leave it out.", "The hull is built from a list of measured and predicted phases of these elements, in the same method. Most of those were relaxed by a learned potential and then loosely by DFT, which in a few left the potential's cell as it was.", "The formation energy is relative to bcc Cs, N₂ molecules and solid I₂.", "Our list of phases has no other structure of this formula, so none was compared.", "The gap in r²SCAN+rVV10 is typically 20 to 30% too narrow, by our tests.", "With spin–orbit coupling a gap in r²SCAN+rVV10 is usually too narrow, so it needn't be nearer the real one than the gap without."], "caution": "Some of these results are doubtful; see the notes after them.", "structure": {"cell": {"a": 20.119, "b": 5.376, "c": 5.385, "beta": 105.01}, "sites": [["Cs", "4i", 0.1513, 0, 0.1551], ["N", "4i", -0.0052, 0, 0.3953], ["I", "4i", 0.3464, 0, 0.3426]], "relaxed_in": "r²SCAN+rVV10", "before_relaxation": {"source": "a calculated one from the Alexandria database", "space_group": "C2/m", "cell": {"a": 22.616, "b": 5.427, "c": 5.489, "beta": 93.72}, "sites": [["Cs", "4i", 0.1661, 0, 0.2217], ["N", "4i", 0.0195, 0, 0.4433], ["I", "4i", 0.3383, 0, 0.2788]]}}, "values": {"formation_energy_eV_per_atom": -1.145, "energy_above_hull_meV_per_atom": 72, "cohesive_energy_eV_per_atom": 3.49, "band_gap_eV": 3.46, "gap_is_direct": false, "least_direct_gap_eV": 3.52, "density_g_per_cm3": 3.23, "volume_Å3_per_atom": 46.88, "magnetic_order": "none", "formation_energy_with_spin_orbit_eV_per_atom": -1.136, "band_gap_with_spin_orbit_eV": 3.15, "least_direct_gap_with_spin_orbit_eV": 3.21, "dimensions_of_bonding": 3, "is_polar": false, "nearest_neighbours_Å": {"N–N": 1.09, "Cs–N": 3.59, "Cs–I": 3.79}, "neighbours": {"Cs": "2 N at 3.59 and 3.70 Å and 5 I (1 at 3.79, 2 at 3.80 and 2 at 3.81 Å) [1 more N at 4.26 Å]", "N": "1 N at 1.09 Å and 2 Cs at 3.59 and 3.70 Å", "I": "5 Cs (1 at 3.79, 2 at 3.80 and 2 at 3.81 Å)"}, "lowest_mixture_of_other_formulas": [{"formula": "CsI", "space_group": "Pm-3m", "share_of_atoms": 0.667, "formation_energy_eV_per_atom": -1.802, "structure_is_from": "the Materials Project"}, {"formula": "N2", "space_group": "P4_2/mnm", "share_of_atoms": 0.333, "formation_energy_eV_per_atom": -0.047, "structure_is_from": "the Materials Project"}], "energy_above_that_mixture_meV_per_atom": 72}, "notes_on_the_results": {"notes": ["DFT reaches this structure both by itself and after a learned potential has taken the relaxation's first steps. No distortion of lower symmetry was looked for, except any that an order of spins or orbitals brings, so the crystal may be unstable against one.", "The crystal's relaxation moved far from the starting structure.", "No moments survive from a start with parallel spins.", "The band gap is indirect, from the zone-boundary point k = (1, 0, 0) to the zone-boundary point k = (0.5, 0.5, −0.5). The least direct gap lies at Γ. Here k is in the reciprocal axes of the conventional cell."], "on_the_method": {"known_error": "On compounds with a large volume per atom in our tests, it missed measured formation enthalpies by 0.06 eV per atom and volumes by 1.7% on average. Its competing phases and elements may have used any of our builds. Put on one zero, their energies agreed within 0.13 meV per atom in nine of ten, but about one magnetic run in fifty ended in another state."}}, "run_times": {"relaxation_and_ground_state": ["The learned potential PET-MAD, first guess at the structure, which DFT may not use (6 atoms): 10 s on 4 vCPUs (AMD EPYC).", "r²SCAN+rVV10 single point, 3 runs (6 atoms): from 9 s (25 k-points) to 20 s (30 k-points, spin-polarised) on 4 vCPUs (Intel Xeon), summing to 47 s.", "r²SCAN+rVV10 relaxation, 4 runs (6 atoms): from 10 s (25 k-points, 2 steps) to 39 s (36 k-points, 9 steps) on 4 vCPUs (Intel Xeon), summing to 97 s.", "r²SCAN+rVV10 relaxation (6 atoms, 128 k-points, 4 steps): 21 s on 16 vCPUs (Intel Xeon).", "r²SCAN+rVV10 single point with band energies (6 atoms, 36 k-points, bands at 93 k-points): 7 s on 16 vCPUs (Intel Xeon).", "r²SCAN+rVV10 single point with band energies (6 atoms, 36 k-points, bands at 32 k-points): 10 s on 4 vCPUs (Intel Xeon).", "r²SCAN+rVV10+SOC single point with band energies, 2 runs (6 atoms, 25 k-points): 10 s (bands at 10 k-points) and 14 s (with a search for the band edges over many further k-points) on 16 vCPUs (Intel Xeon).", "Together these used 25 vCPU-minutes."]}}